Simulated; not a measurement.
{"formula": "Pt2SnTe3", "space_group": "P-3m1", "property": "Bader charges", "method": {"name": "r²SCAN+rVV10, with Bader's analysis of the density", "program": "our DFT code", "known_error": "In our tests on over 100 crystals, our DFT code's and VASP's mean charges of an element differed by 0.01 e in the median, and by about 0.3 e at most, in perchlorates, where our DFT code's match a calculation with all the electrons."}, "notes": ["Sites are numbered by element in the order of the structure's list, and are given only where an element's atoms differ by 0.05 e or more.", "A Bader charge is not an oxidation state: in a salt it's usually smaller, and in an alloy it also counts how the atoms share the space.", "Our own script averages the atoms' charges, and gives any maximum of the density on a bond between two like atoms of a non-metal or metalloid to those atoms.", "Electrons between the atoms, as in an electride, count as an atom's unless the density has a maximum there.", "The values leave out spin–orbit coupling."], "values": {"mean_charges_e": {"Pt": -0.62, "Sn": 0.72, "Te": 0.18}, "charges_of_unlike_sites_e": {"Pt1": -0.42, "Pt2": -0.69}, "mean_basin_volumes_Å3": {"Pt": 22.0, "Sn": 22.9, "Te": 26.9}}, "structure": {"cell": {"a": 8.001, "c": 5.321}, "sites": [["Pt", "1a", 0, 0, 0], ["Pt", "3e", 0.5, 0, 0], ["Sn", "2d", "1/3", "2/3", 0.2872], ["Te", "6i", 0.171, 0.829, 0.7443]], "relaxed_in": "r²SCAN+rVV10", "starting_structure": "a calculated one from the Alexandria database"}, "ground_state": {"method": "r²SCAN+rVV10", "program": "our DFT code", "energy_above_hull_meV_per_atom": 77, "magnetic_order": "none"}, "run_times": {"this_property": ["Our DFT code, r²SCAN+rVV10 single point with Bader charges (12 atoms, 288 k-points): 26 s on 16 vCPUs (Intel Xeon)."]}}